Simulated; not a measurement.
{"formula": "Sr3PtP2", "space_group": "Pnma", "property": "band gap", "method": {"name": "HSE06, without phonons or spin–orbit coupling, but for the values that name the coupling", "program": "dft", "known_error": "In our tests on nine compounds of Pd, Pt or Ir without moments, none an oxide, fluoride or chloride, HSE06 missed the measured gap by 0.3 eV on average, either way."}, "notes": ["HSE06's band edges were sought on its k-mesh, at points where the ground state's bands lie at or near their edges, and where its own levels pointed to a narrower gap. So a place that symmetry doesn't fix is usually taken from those bands, and is only rough.", "The change that spin–orbit coupling makes to the gap is from HSE06 made self-consistent with it.", "Coordinates of k are in the reciprocal axes of the conventional cell."], "values": {"band_gap_eV": 0.57, "gap_type": "indirect, but nearly direct", "valence_top_at": "near k = (0, 0, 0.42)", "conduction_bottom_at": "near k = (0, 0, 0.08)", "least_direct_gap_eV": 0.6, "least_direct_gap_at": "near k = (0.03, 0, 0.14)", "band_gap_with_spin_orbit_eV": 0.6, "least_direct_gap_with_spin_orbit_eV": 0.63}, "structure": {"cell": {"a": 11.854, "b": 4.376, "c": 12.034}, "sites": [["Sr", "4c", 0.0583, 0.25, 0.1196], ["Sr", "4c", 0.2083, 0.25, 0.8056], ["Sr", "4c", 0.3785, 0.25, 0.0505], ["Pt", "4c", 0.1203, 0.25, 0.3592], ["P", "4c", 0.3047, 0.25, 0.4848], ["P", "4c", 0.4718, 0.25, 0.813]], "relaxed_in": "r²SCAN+rVV10", "starting_structure": "a guess, made by putting other elements into a known structure and scaling its cell"}, "ground_state": {"method": "r²SCAN+rVV10", "program": "dft", "energy_above_hull_meV_per_atom": 65, "band_gap_eV": 0.21, "band_gap_with_spin_orbit_eV": 0.24, "magnetic_order": "none"}, "notes_on_the_results": {"notes": ["At their nearest, the two edges' k-points lie 0.17 Å⁻¹ apart.", "The coupling changes the ground state's gap by at most a third, and on average narrows its direct gaps by under a third of the least one, so the bands are taken not to be inverted by it."]}, "run_times": {"this_property": ["HSE06 single point with band energies, 3 runs (24 atoms, 24 k-points): from 77 s to 97 s (both of those: bands at 7 k-points) on 32 vCPUs (Intel Xeon), summing to 4.5 min.", "HSE06 single point with band energies, 3 runs (24 atoms, 6 k-points): from 40 s (bands at 7 k-points) to 79 s (bands at 9 k-points) on 16 vCPUs (Intel Xeon), summing to 3.0 min.", "HSE06+SOC single point with band energies, 4 runs (24 atoms, 24 k-points): from 8.3 min (bands at 4 k-points) to 19 min (bands at 21 k-points) on 32 vCPUs (Intel Xeon), summing to 65 min.", "Together these used 38 vCPU-hours."]}}